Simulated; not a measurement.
{"formula": "SiSeS", "space_group": "P2_1/c", "property": "point defect", "of": {"defect": "F on S's site"}, "method": {"name": "HSE06 supercell at one k-point, with the atoms held where r²SCAN+rVV10 left them after a search in PBEsol, and corrected for its size", "program": "VASP 6.6.1, with our DFT code for the band gap and the permittivities, and pydefect 0.10.1 for the correction", "known_error": "Twenty donors' levels were 0.13 eV from measured ones on average, but the eight deeper than 0.1 eV were 0.3 off and the worst 1.2."}, "notes": ["Charges from +1 to −1 were calculated, in a supercell of 48 atoms whose images lie 10.8 Å apart. There, at one mean-value k-point, away from Γ, VASP relaxed nine defect structures with PBEsol, and then, with r²SCAN+rVV10, the best at each charge that the defect held. A relaxation stops, often at its first step in the second functional, once it is predicted to gain under 4 meV more in the first or 8 meV in the second, and that gain is counted. One that runs out of steps may have up to 50 meV left. The size correction (after Kumagai and Oba) uses a static permittivity of 4.3 to 7.4 by axis.", "Only the nearest neighbours are listed, so longer bonds may be left out.", "The remaining notes are on the crystal's structure and ground state.", "The gap in r²SCAN+rVV10 is typically 20 to 30% too narrow, by our tests."], "caution": "Some of these results are doubtful; see the notes after them.", "structure": {"cell": {"a": 6.657, "b": 7.685, "c": 6.173, "beta": 108.12}, "sites": [["Si", "4e", 0.1267, 0.1316, 0.1242], ["Se", "4e", 0.2684, 0.129, 0.5122], ["S", "4e", 0.2099, 0.6148, 0.5143]], "relaxed_in": "r²SCAN+rVV10", "starting_structure": "a calculated one, made by putting other elements into a structure from the Materials Project or the Crystallography Open Database and relaxing it with the learned potential PET-OMat"}, "values": {"host_band_gap_eV": 3.69, "stable_charges": [1, 0, -1], "transition_levels": [{"charges": "+1/0", "above_valence_band_eV": 1.61, "below_conduction_band_eV": 2.09}, {"charges": "0/-1", "above_valence_band_eV": 2.25, "below_conduction_band_eV": 1.44}]}, "ground_state": {"method": "r²SCAN+rVV10", "program": "our DFT code", "energy_above_hull_meV_per_atom": 5, "magnetic_order": "none"}, "notes_on_the_results": {"notes": ["VASP then ran HSE06 on three of the defect's structures and on the perfect cell, with the atoms held. Those are the states that were stable in r²SCAN or might become so, and the hybrid hasn't tested any other charge. The valence-band top is the perfect cell's highest level, moved by r²SCAN's step from its k-point to the true top, and the gap of 3.7 eV is HSE06's by our DFT code.", "As the Fermi level rises through the gap, the defect's charge goes from +1 to 0, then −1. (+1/0) lies 1.61 eV above the valence-band top and 2.09 eV below the conduction-band bottom. (0/−1) lies 2.25 eV above the valence-band top and 1.44 eV below the conduction-band bottom.", "Counting from the valence-band top, the study from r²SCAN+rVV10's energies, in the same gap, has (+1/0) at 1.54 eV; (0/−1) at 2.17 eV.", "At a charge of +1, it has 2 Si at 1.81 to 1.87 Å, where S had 2 Si at 2.14 Å, and lies 0.7 Å off the site. At a charge of 0, with one unpaired electron and 50% of the atoms' spin on one Si, it has 1 Si at 1.60 Å, where S had 2 Si at 2.14 Å (of which 1 Si is now 3.32 Å away), and lies 0.6 Å off the site, and one Si atom has moved 1.1 Å away from the defect's site. At a charge of −1, it has 1 Si at 1.61 Å, where S had 2 Si at 2.14 Å (of which 1 Si is now 2.97 Å away), and lies 1.2 Å off the site, and one Si atom has moved 0.8 Å off its site.", "HSE06 often makes so wide a gap too narrow, by a few tenths of an eV or, in the widest, by over 2 eV, so levels may lie further from one edge or both than is given, and one just inside the true gap may be missed."]}, "run_times": {"this_property": ["Our DFT code, r²SCAN single point, 2 runs (12 atoms): 4 s (36 k-points) and 11 s (144 k-points) on 4 vCPUs (AMD EPYC).", "Our DFT code, r²SCAN single point with band energies (12 atoms, 36 k-points, bands at 99 k-points): 10 s on 16 vCPUs (Intel Xeon).", "Our DFT code, r²SCAN single point with band energies, 3 runs (12 atoms): from 9 s (36 k-points, bands at 15 k-points) to 19 s (72 k-points, bands at 4 k-points) on 4 vCPUs, summing to 43 s.", "Our DFT code, HSE06 single point with band energies (12 atoms, 20 k-points, bands at 3 k-points): 81 s on 16 vCPUs (AMD EPYC).", "Our DFT code, r²SCAN DFPT Γ-point phonons, permittivity and Born charges with their ground state (12 atoms, 36 k-points, further k-points of its own for the field's response): 29 s on 16 vCPUs (AMD EPYC).", "pydefect, finite-size charge corrections, 10 runs: 2 to 4 s each on 4 vCPUs, summing to 29 s.", "Its runs, timed or not, include those on the perfect crystal, and the semilocal search for the defect's structures."]}}